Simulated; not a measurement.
{"formula": "NaZn4P3", "space_group": "R-3m", "property": "refractive index and optical absorption", "method": {"name": "r²SCAN by independent particles, moved to HSE06's gap, without excitons, local fields, phonons or spin–orbit coupling", "program": "dft", "known_error": "In our tests on 54 crystals with direct gaps over 1.2 eV, it missed the refractive index measured below the gap by 3% on average, while Abbe numbers were about a quarter too high, and absorption near the edge was often only half the measured."}, "notes": ["The onsets share the error of HSE06's gap. In our tests on 150 semiconductors to which it gave 1 to 4 eV, HSE06 missed the measured gap by 0.3 eV on average, and was up to about 1 eV too narrow in ionic ones."], "caution": "Some of these results are doubtful; see the notes after them.", "values": {"refractive_index_at_long_wavelengths": 3.1, "electronic_permittivity": 9.62, "refractive_index_at_589_nm": 3.66, "refractive_index_at_589_nm_by_polarisation": {"across c": 3.73, "along c": 3.5}, "birefringence_at_long_wavelengths": 0.145, "birefringence_at_589_nm": 0.237, "abbe_number": null, "onset_of_direct_absorption_at_1_per_μm_eV": 2.19, "onset_above_band_gap_eV": 1.02, "onset_of_direct_absorption_at_10_per_μm_eV": 2.43, "direct_absorption_at_589_nm_per_μm": 0.45, "efficiency_of_an_ideal_solar_cell_0.5_μm_thick_by_direct_absorption_percent": 11.8}, "structure": {"cell": {"a": 3.993, "c": 32.055}, "sites": [["Na", "3a", 0, 0, 0], ["Zn", "6c", 0, 0, 0.1986], ["Zn", "6c", 0, 0, 0.4062], ["P", "3b", 0, 0, 0.5], ["P", "6c", 0, 0, 0.2722]], "relaxed_in": "r²SCAN", "starting_structure": "a calculated one, made by putting other elements into a structure from the Materials Project or the Crystallography Open Database and relaxing it with the learned potential PET-OMat"}, "ground_state": {"method": "r²SCAN", "program": "dft", "energy_above_hull_meV_per_atom": 0, "magnetic_order": "none"}, "notes_on_the_results": {"notes": ["Every transition is moved up by 0.44 eV, which makes the least direct gap 1.60 eV, as in HSE06. The band gap in HSE06 is 1.17 eV, and without phonons nothing is absorbed between the two.", "The transition across r²SCAN's least direct gap, at Γ, is weak: its Kane energy 2|p|²/m is 0.97 eV, as a mean over polarisations (1.5 across c and 0.00 along c). That is summed over the 2 transitions within about 0.03 eV of the lowest. The first transition at that point whose mean Kane energy is 1 eV or more lies 0.87 eV higher.", "Direct absorption that is under 1 per μm, but can still matter in a thick piece, begins at the least direct gap of 1.60 eV.", "The polarisations' onsets lie close together: their spread, from where one reaches 1 per μm to where all do, is 0.01 eV.", "Up to 9 eV, the mean ε₂, smoothed by 0.1 eV, has peaks of 6.8 at 2.8 eV, 19 at 4.2 eV and 19 at 5.1 eV.", "Light of 589 nm lies above the direct gap, so the index there is the real part of a complex one, which we haven't tested and which can change fast with the wavelength. The mean index rises by 0.5444 from 656 to 486 nm, for an Abbe number of 4.9, which doesn't count, since the crystal absorbs at or near those wavelengths.", "Sunlight (AM1.5G) offers 41.5 mA/cm² above the band gap of 1.17 eV, of which a film 500 nm thick on a mirror, with no reflection at its front, absorbs 15.1 by direct transitions. With only the radiative loss of a perfect absorber with that gap, a film's efficiency would be 11.8%. With so indirect a gap a real film also absorbs with a phonon's help, as silicon does, and could be far more efficient.", "The remaining notes are on the crystal's structure and ground state.", "Learned potentials relaxed some other structures of this formula and put them higher, and DFT didn't calculate them, so one may still be lower.", "At its size, the gap in r²SCAN is typically 20 to 40% too narrow, by our tests, and can be under half the real one."]}, "run_times": {"this_property": ["HSE06 single point with band energies (8 atoms, 98 k-points, bands at 3 k-points): 26 s on 16 vCPUs (Intel Xeon).", "r²SCAN single point with independent-particle optics (8 atoms, 338 k-points, 169-point k-mesh for the optics, 66 bands, k·p interpolation between the k-points): 27 s on 4 vCPUs (Intel Xeon).", "r²SCAN single point with independent-particle optics (8 atoms, 338 k-points, 1 k-point for the optics, 12 empty bands): 18 s on 4 vCPUs (Intel Xeon).", "Together these used 9.9 vCPU-minutes."]}}